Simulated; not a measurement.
{"formula": "La8Ir4Pt", "space_group": "C2/m", "property": "Bader charges", "method": {"name": "r²SCAN, with Bader's analysis of the density", "program": "our DFT code", "known_error": "In our tests on over 100 crystals, our DFT code's and VASP's mean charges of an element differed by 0.01 e in the median, and by about 0.3 e at most, in perchlorates, where our DFT code's match a calculation with all the electrons."}, "notes": ["Sites are numbered by element in the order of the structure's list, and are given only where an element's atoms differ by 0.05 e or more.", "A Bader charge is not an oxidation state: in a salt it's usually smaller, and in an alloy it also counts how the atoms share the space.", "Our own script averages the atoms' charges, and gives any maximum of the density on a bond between two like atoms of a non-metal or metalloid to those atoms.", "The values leave out spin–orbit coupling."], "caution": "Some of these results are doubtful; see the notes after them.", "values": {"mean_charges_e": null}, "structure": {"cell": {"a": 17.928, "b": 4.267, "c": 13.034, "beta": 125.32}, "sites": [["La", "4i", 0.0616, 0, 0.6773], ["La", "4i", 0.1775, 0, 0.0349], ["La", "4i", 0.3023, 0, 0.4347], ["La", "4i", 0.4496, 0, 0.8048], ["Ir", "4i", 0.1234, 0, 0.3913], ["Ir", "4i", 0.3697, 0, 0.1476], ["Pt", "2a", 0, 0, 0]], "relaxed_in": "r²SCAN", "starting_structure": "a calculated one from the Alexandria database"}, "ground_state": {"method": "r²SCAN", "program": "our DFT code", "energy_above_hull_meV_per_atom": 10, "magnetic_order": "ferromagnetic", "kind_of_order_is_decided_in_this_method": false}, "notes_on_the_results": {"notes": ["A run for this analysis departs from the ground state's: a moment differs by 0.45 μB. So one of the two isn't converged, or they are in different states. For that reason its figures, which follow, don't count as the crystal's values.", "Bader charges, in e, as each element's mean: La +1.21, Ir −2.01 and Pt −1.66.", "Where an element's atoms differ, their charges by site are: La1 +1.08, La2 +1.27, La3 +1.11 and La4 +1.40.", "The atoms' regions have mean volumes, in Å³, of: La 28.8, Ir 35.3 and Pt 34.9.", "The remaining notes are on the crystal's structure and ground state.", "DFT often gives a metal weak moments that the real one lacks, so this one's may not be real."]}, "run_times": {"this_property": ["Our DFT code, r²SCAN single point with Bader charges (13 atoms, 240 k-points, spin-polarised): 3.1 min on 16 vCPUs (AMD EPYC)."]}}